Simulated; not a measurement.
{"formula": "V4CoIr5", "space_group": "P4/mmm", "property": "Bader charges", "method": {"name": "r²SCAN, with Bader's analysis of the density", "program": "our DFT code", "known_error": "In our tests on over 100 crystals, our DFT code's and VASP's mean charges of an element differed by 0.01 e in the median, and by about 0.3 e at most, in perchlorates, where our DFT code's match a calculation with all the electrons."}, "notes": ["Sites are numbered by element in the order of the structure's list, and are given only where an element's atoms differ by 0.05 e or more.", "A Bader charge is not an oxidation state: in a salt it's usually smaller, and in an alloy it also counts how the atoms share the space.", "Our own script averages the atoms' charges, and gives any maximum of the density on a bond between two like atoms of a non-metal or metalloid to those atoms.", "Electrons between the atoms, as in an electride, count as an atom's unless the density has a maximum there.", "The values leave out spin–orbit coupling.", "The remaining notes are on the crystal's structure and ground state.", "r²SCAN puts the magnetic metals Cr, Fe and Co too low in energy beside many of their compounds, so one that has been made can seem unstable, most of all where that element is among its competing phases.", "r²SCAN can give a metal moments that are too large, or that the real one lacks, and can choose the wrong order."], "caution": "The crystal's structure or ground state is in some doubt; see the notes after the results.", "values": {"mean_charges_e": {"V": 1.19, "Co": 0.49, "Ir": -1.05}, "charges_of_unlike_sites_e": {"Ir1": -1.18, "Ir2": -0.86, "Ir3": -1.17}, "mean_basin_volumes_Å3": {"V": 9.1, "Co": 9.9, "Ir": 17.8}}, "structure": {"cell": {"a": 2.733, "c": 18.065}, "sites": [["V", "2g", 0, 0, 0.1972], ["V", "2g", 0, 0, 0.3993], ["Co", "1a", 0, 0, 0], ["Ir", "1d", 0.5, 0.5, 0.5], ["Ir", "2h", 0.5, 0.5, 0.0982], ["Ir", "2h", 0.5, 0.5, 0.2987]], "relaxed_in": "r²SCAN", "starting_structure": "a calculated one from the Alexandria database"}, "ground_state": {"method": "r²SCAN", "program": "our DFT code", "energy_above_hull_meV_per_atom": 99, "magnetic_order": "ferromagnetic", "kind_of_order_is_decided_in_this_method": false}, "notes_on_the_results": {"notes": ["The remaining notes are on the crystal's structure and ground state.", "The magnetic order is undecided, since the lowest states are too close to rank with confidence."]}, "run_times": {"this_property": ["Our DFT code, r²SCAN single point with Bader charges (10 atoms, 1,024 k-points, spin-polarised): 66 s on 16 vCPUs (Intel Xeon)."]}}